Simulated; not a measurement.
{"formula": "Ce2SnO2", "space_group": "I4/mmm", "property": "electric field gradients and quadrupole couplings", "method": {"name": "r²SCAN", "program": "dft", "known_error": "In our tests on 74 crystals, none a known magnet or with a U, 83 quadrupole couplings lay typically 10% from the measured ones, but small ones can be far off, and in four salts with nearly degenerate d orbitals Fe's Mössbauer splittings were mostly 1.6 to 3 times too large."}, "notes": ["The gradients are for atoms at rest. Vzz is the tensor's principal value of largest size. A coupling is the size of eQVzz/h, for the isotope's tabulated quadrupole moment Q (Stone, IAEA, INDC(NDS)-0833, 2021).", "Spin–orbit coupling is left out, which can move the gradients at and beside Ce and Sn. In our tests it moved some heavy elements' by next to nothing, and Bi's in Bi₂Se₃ by over half.", "The gradients are those of the magnetic state, whose order, uneven filling of the orbitals or slight distortion can give a site a gradient or an asymmetry that the structure's symmetry forbids. Where it makes a site's atoms differ, the largest is given. An NQR line leaves out the hyperfine field of that order, which would split it.", "The remaining notes are on the crystal's structure and ground state.", "r²SCAN leaves the 4f electron of trivalent Ce at the Fermi level, which can make an insulator a metal. A partly filled 4f shell has several states in r²SCAN, and a calculation can end in one that is up to 0.1 eV per atom above the lowest.", "Without a U, r²SCAN can turn an insulating oxide or halide with moments into a metal.", "r²SCAN can give a metal moments that are too large, or that the real one lacks, and can choose the wrong order."], "caution": "Some of these results are doubtful; see the notes after them.", "values": {"sites": {"Ce": {"Vzz_1e21_V_per_m2": null}, "Sn": {"Vzz_1e21_V_per_m2": -24.8, "asymmetry": 0.0}, "O": {"Vzz_1e21_V_per_m2": 0.53, "asymmetry": 0.0, "Vzz_axis": "along c", "isotope": "17O", "quadrupole_coupling_size_MHz": 0.328, "highest_NQR_line_MHz": 0.099}}}, "structure": {"cell": {"a": 3.964, "c": 13.681}, "sites": [["Ce", "4e", 0, 0, 0.3387], ["Sn", "2a", 0, 0, 0], ["O", "4d", 0, 0.5, 0.25]], "relaxed_in": "r²SCAN", "starting_structure": "a calculated one, made by putting other elements into a structure from the Materials Project or the Crystallography Open Database and relaxing it with the learned potential PET-OMat"}, "ground_state": {"method": "r²SCAN", "program": "dft", "energy_above_hull_meV_per_atom": 0, "magnetic_order": "antiferromagnetic"}, "notes_on_the_results": {"notes": ["In 10²¹ V/m², Vzz comes out as +4.64 (asymmetry 0.00) at Ce. That isn't given as a value, since the f shell may be partly filled, and this calculation can't be relied on for which of its orbitals are filled.", "By Löwdin's projections, O's p orbital along the axis of Vzz holds 1.62 electrons, and the two across it 1.61 each on average. These counts move charge from anions to cations, so they compare only between sites with like neighbours, and to about 0.03 electron. In our tests an imbalance of under 0.2 electron followed the gradient poorly.", "At Sn, a coarser mesh of k-points may change the gradient by up to a quarter, or by 0.04 × 10²¹ V/m² where it is small."]}, "run_times": {"this_property": ["r²SCAN single point with electric field gradients (5 atoms, 3,888 k-points, spin-polarised): 2.7 min on 16 vCPUs (Intel Xeon).", "r²SCAN single point with electric field gradients (5 atoms, 1,728 k-points, spin-polarised): 7.1 min on 4 vCPUs (Intel Xeon).", "r²SCAN single point (5 atoms, 800 k-points, spin-polarised): 3.8 min on 4 vCPUs (Intel Xeon).", "Together these used 87 vCPU-minutes."]}}